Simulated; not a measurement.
{"formula": "CaAlSiH", "space_group": "P3m1", "property": "electric field gradients and quadrupole couplings", "method": {"name": "r²SCAN", "program": "dft", "known_error": "In our tests on 74 crystals, 83 quadrupole couplings of various elements lay typically 10% from the measured ones, and within 25% four times in five, though small ones can be far off."}, "notes": ["The gradients are for atoms at rest. Vzz is the tensor's principal value of largest size. A coupling is the size of eQVzz/h, for the isotope's tabulated quadrupole moment Q (Stone, IAEA, INDC(NDS)-0833, 2021).", "Our tests had no ²H."], "values": {"sites": {"Ca": {"Vzz_1e21_V_per_m2": 1.07, "asymmetry": 0.0, "isotope": "43Ca", "quadrupole_coupling_size_MHz": 1.06, "highest_NQR_line_MHz": 0.227}, "Al": {"Vzz_1e21_V_per_m2": 2.03, "asymmetry": 0.0, "Vzz_axis": "along c (towards a neighbouring H)", "isotope": "27Al", "quadrupole_coupling_size_MHz": 7.18, "highest_NQR_line_MHz": 2.15}, "Si": {"Vzz_1e21_V_per_m2": -0.54, "asymmetry": 0.0}, "H": {"Vzz_1e21_V_per_m2": 0.45, "asymmetry": 0.0, "isotope": "2H", "quadrupole_coupling_size_MHz": 0.031, "highest_NQR_line_MHz": 0.023}}}, "structure": {"cell": {"a": 4.126, "c": 4.732}, "sites": [["Ca", "1a", 0, 0, 0], ["Al", "1b", "1/3", "2/3", 0.4578], ["Si", "1c", "2/3", "1/3", 0.5671], ["H", "1b", "1/3", "2/3", 0.0916]], "relaxed_in": "r²SCAN", "starting_structure": "a calculated one from the Materials Project"}, "ground_state": {"method": "r²SCAN", "program": "dft", "energy_above_hull_meV_per_atom": 5, "magnetic_order": "none"}, "notes_on_the_results": {"notes": ["By Löwdin's projections, Al's p orbital along the axis of Vzz holds 0.64 electrons, and the two across it 0.74 each on average. These counts move charge from anions to cations, so they compare only between sites with like neighbours, and to about 0.03 electron. In our tests an imbalance of under 0.2 electron followed the gradient poorly.", "The remaining notes are on the crystal's structure and ground state.", "At its size, the gap in r²SCAN is typically 20 to 40% too narrow, by our tests, and can be under half the real one."]}, "run_times": {"this_property": ["r²SCAN single point with electric field gradients (4 atoms, 648 k-points): 4 s on 4 vCPUs (AMD EPYC).", "r²SCAN single point (4 atoms, 648 k-points): 6 s on 4 vCPUs (AMD EPYC).", "Together these used 40 vCPU-seconds."]}}